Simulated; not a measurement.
{"formula": "Rb4SrBr6", "space_group": "R-3c", "property": "relaxed structure and formation energy", "method": {"name": "r²SCAN+rVV10", "program": "dft"}, "notes": ["A learned potential took the relaxation's first steps, and DFT finished it. No distortion of lower symmetry was looked for, except any that an order of spins or orbitals brings, so the crystal may be unstable against one.", "The hull is built from a list of measured and predicted phases of these elements, in the same method. Most of those were relaxed by a learned potential and then loosely by DFT, which in a few left the potential's cell as it was.", "A label such as Rb1 counts that element's sites, in the structure's order.", "The formation energy is relative to bcc Rb, fcc Sr (ferromagnetic in r²SCAN+rVV10, unlike the real metal; the moments lower that metal by about 8 meV per Sr atom) and solid Br₂.", "Our list of phases has no other structure of this formula, so none was compared.", "The gap of a halide in r²SCAN+rVV10 is typically 25 to 35% too narrow, by our tests."], "structure": {"cell": {"a": 13.23, "c": 16.452}, "sites": [["Rb", "6a", 0, 0, 0.25], ["Rb", "18e", 0.378, 0, 0.25], ["Sr", "6b", 0, 0, 0], ["Br", "36f", 0.032, 0.1986, 0.3936]], "relaxed_in": "r²SCAN+rVV10", "before_relaxation": {"source": "a calculated one from the Alexandria database", "space_group": "R-3c", "cell": {"a": 13.627, "c": 16.839}, "sites": [["Rb", "6a", 0, 0, 0.25], ["Rb", "18e", 0.3734, 0, 0.25], ["Sr", "6b", 0, 0, 0], ["Br", "36f", 0.0308, 0.1949, 0.3945]]}}, "values": {"formation_energy_eV_per_atom": -2.106, "energy_above_hull_meV_per_atom": 10, "cohesive_energy_eV_per_atom": 3.39, "band_gap_eV": 4.86, "gap_is_direct": false, "least_direct_gap_eV": 4.87, "density_g_per_cm3": 3.63, "volume_Å3_per_atom": 37.79, "magnetic_order": "none", "dimensions_of_bonding": 3, "is_polar": false, "nearest_neighbours_Å": {"Sr–Br": 3.01, "Rb–Br": 3.4}, "neighbours": {"Rb1": "6 Br at 3.40 Å [distorted RbBr₆ trigonal prism]", "Rb2": "8 Br (2 at 3.52, 4 at 3.56 and 2 at 3.70 Å)", "Sr": "6 Br at 3.01 Å [SrBr₆ octahedron]", "Br": "1 Sr at 3.01 Å and 5 Rb at 3.40 to 3.70 Å"}, "lowest_mixture_of_other_formulas": [{"formula": "RbBr", "space_group": "Pm-3m", "share_of_atoms": 0.636, "formation_energy_eV_per_atom": -1.985, "structure_is_from": "the Materials Project"}, {"formula": "RbSr2Br5", "space_group": "P2_1/c", "share_of_atoms": 0.364, "formation_energy_eV_per_atom": -2.347, "structure_is_from": "the Materials Project"}], "energy_above_that_mixture_meV_per_atom": 10}, "notes_on_the_results": {"notes": ["The RbBr in the mixture lies 3 meV per atom below its usual form, which is in space group Fm-3m (COD 9009737).", "The relaxed crystal is itself among the listed phases, one from Alexandria.", "No moments survive from a start with parallel spins.", "The band gap is indirect, from a point near k = (0.26, 0.26, 0) to Γ. At their nearest, the two edges' k-points lie 0.25 Å⁻¹ apart. The least direct gap lies at Γ. Here k is in the reciprocal axes of the conventional cell."], "on_the_method": {"known_error": "On compounds with a large volume per atom in our tests, it missed measured formation enthalpies by 0.06 eV per atom and volumes by 1.7% on average. Its competing phases and elements may have used any of our builds. Put on one zero, their energies agreed within 0.13 meV per atom in nine of ten, but about one magnetic run in fifty ended in another state."}}, "run_times": {"relaxation_and_ground_state": ["The learned potential PET-MAD, first guess at the structure, which DFT may not use (22 atoms): 8 s on 4 vCPUs (Intel Xeon).", "r²SCAN+rVV10 single point (22 atoms, 3×3×3 k-mesh, spin-polarised): 8 s on 16 vCPUs (Intel Xeon).", "r²SCAN+rVV10 relaxation, 2 runs (22 atoms): 12 s (54 k-points, 2 steps) and 14 s (3×3×3 k-mesh, 6 steps) on 16 vCPUs (Intel Xeon).", "r²SCAN+rVV10 single point with band energies, 2 runs (22 atoms, 3×3×3 k-mesh): 10 s (bands at 12 k-points) and 19 s (bands at 25 k-points) on 16 vCPUs (Intel Xeon).", "Together these used 17 vCPU-minutes."]}}